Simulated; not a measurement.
{"formula": "C4H3BrO4", "space_group": "P-1", "property": "electric field gradients and quadrupole couplings", "method": {"name": "r²SCAN+rVV10", "program": "dft", "known_error": "In our tests on 74 crystals, 83 quadrupole couplings of various elements lay typically 10% from the measured ones, and within 25% four times in five, though small ones can be far off."}, "notes": ["The gradients are for atoms at rest. Vzz is the tensor's principal value of largest size. A coupling is the size of eQVzz/h, for the isotope's tabulated quadrupole moment Q (Stone, IAEA, INDC(NDS)-0833, 2021). A site's number counts its element's sites in the structure's order.", "Our tests had no ²H. Where water or a CH₃, NH₃ or NH₄ group turns, a measured coupling is an average, and can be far smaller.", "The remaining notes are on the crystal's structure and ground state.", "In a crystal of molecules, the gap in r²SCAN+rVV10 was typically 35 to 45% narrower than by G₀W₀ in our tests."], "caution": "Some of these results are doubtful; see the notes after them.", "values": {"sites": {"C1": {"Vzz_1e21_V_per_m2": -3.09, "asymmetry": 0.23}, "C2": {"Vzz_1e21_V_per_m2": 3.48, "asymmetry": 0.65}, "C3": {"Vzz_1e21_V_per_m2": 2.63, "asymmetry": 0.51}, "C4": {"Vzz_1e21_V_per_m2": 3.43, "asymmetry": 0.83}, "C5": {"Vzz_1e21_V_per_m2": 3.5, "asymmetry": 0.8}, "C6": {"Vzz_1e21_V_per_m2": -3.0, "asymmetry": 0.23}, "C7": {"Vzz_1e21_V_per_m2": 2.7, "asymmetry": 0.48}, "C8": {"Vzz_1e21_V_per_m2": 3.43, "asymmetry": 0.61}, "H1": {"Vzz_1e21_V_per_m2": 2.08, "asymmetry": 0.19, "isotope": "2H", "quadrupole_coupling_size_MHz": 0.144, "highest_NQR_line_MHz": 0.115}, "H2": {"Vzz_1e21_V_per_m2": 2.76, "asymmetry": 0.07, "isotope": "2H", "quadrupole_coupling_size_MHz": 0.191, "highest_NQR_line_MHz": 0.146}, "H3": {"Vzz_1e21_V_per_m2": 2.54, "asymmetry": 0.14, "isotope": "2H", "quadrupole_coupling_size_MHz": 0.176, "highest_NQR_line_MHz": 0.138}, "H4": {"Vzz_1e21_V_per_m2": 2.03, "asymmetry": 0.18, "isotope": "2H", "quadrupole_coupling_size_MHz": 0.14, "highest_NQR_line_MHz": 0.111}, "H5": {"Vzz_1e21_V_per_m2": 2.66, "asymmetry": 0.14, "isotope": "2H", "quadrupole_coupling_size_MHz": 0.184, "highest_NQR_line_MHz": 0.144}, "H6": {"Vzz_1e21_V_per_m2": 2.76, "asymmetry": 0.07, "isotope": "2H", "quadrupole_coupling_size_MHz": 0.191, "highest_NQR_line_MHz": 0.146}, "O1": {"Vzz_1e21_V_per_m2": 12.6, "asymmetry": 0.13, "isotope": "17O", "quadrupole_coupling_size_MHz": 7.81, "highest_NQR_line_MHz": 2.34}, "O2": {"Vzz_1e21_V_per_m2": -13.6, "asymmetry": 0.26, "isotope": "17O", "quadrupole_coupling_size_MHz": 8.4, "highest_NQR_line_MHz": 2.49}, "O3": {"Vzz_1e21_V_per_m2": -13.1, "asymmetry": 0.36, "isotope": "17O", "quadrupole_coupling_size_MHz": 8.09, "highest_NQR_line_MHz": 2.37}, "O4": {"Vzz_1e21_V_per_m2": -12.9, "asymmetry": 0.41, "isotope": "17O", "quadrupole_coupling_size_MHz": 7.98, "highest_NQR_line_MHz": 2.32}, "O5": {"Vzz_1e21_V_per_m2": 12.8, "asymmetry": 0.22, "isotope": "17O", "quadrupole_coupling_size_MHz": 7.91, "highest_NQR_line_MHz": 2.35}, "O6": {"Vzz_1e21_V_per_m2": -13.5, "asymmetry": 0.28, "isotope": "17O", "quadrupole_coupling_size_MHz": 8.35, "highest_NQR_line_MHz": 2.47}, "O7": {"Vzz_1e21_V_per_m2": 12.5, "asymmetry": 0.21, "isotope": "17O", "quadrupole_coupling_size_MHz": 7.76, "highest_NQR_line_MHz": 2.31}, "O8": {"Vzz_1e21_V_per_m2": 12.6, "asymmetry": 0.03, "isotope": "17O", "quadrupole_coupling_size_MHz": 7.78, "highest_NQR_line_MHz": 2.33}, "Br1": {"Vzz_1e21_V_per_m2": 79.4, "asymmetry": 0.31, "Vzz_axis": "towards a neighbouring C", "isotope": "79Br", "quadrupole_coupling_size_MHz": 592, "highest_NQR_line_MHz": 301}, "Br2": {"Vzz_1e21_V_per_m2": 79.9, "asymmetry": 0.27, "Vzz_axis": "towards a neighbouring C", "isotope": "79Br", "quadrupole_coupling_size_MHz": 596, "highest_NQR_line_MHz": 302}}}, "structure": {"cell": {"a": 7.686, "b": 8.119, "c": 10.082, "alpha": 69.68, "beta": 69.28, "gamma": 77.23}, "sites": [["C", "2i", 0.0066, 0.1631, 0.1383], ["C", "2i", 0.1154, 0.808, 0.9572], ["C", "2i", 0.1527, 0.2557, 0.0897], ["C", "2i", 0.2808, 0.2474, 0.1708], ["C", "2i", 0.3524, 0.7423, 0.2433], ["C", "2i", 0.3488, 0.675, 0.5074], ["C", "2i", 0.42, 0.7472, 0.3607], ["C", "2i", 0.4337, 0.6989, 0.6119], ["H", "2i", 0.1663, 0.654, 0.1359], ["H", "2i", 0.1776, 0.3509, 0.9802], ["H", "2i", 0.3491, 0.8777, 0.0454], ["H", "2i", 0.3776, 0.1811, 0.3856], ["H", "2i", 0.4879, 0.3592, 0.1515], ["H", "2i", 0.4644, 0.175, 0.6769], ["O", "2i", 0.0896, 0.6639, 0.0685], ["O", "2i", 0.2261, 0.9115, 0.9314], ["O", "2i", 0.2677, 0.1541, 0.2988], ["O", "2i", 0.2563, 0.6316, 0.2561], ["O", "2i", 0.41, 0.3559, 0.0912], ["O", "2i", 0.3848, 0.6249, 0.7461], ["O", "2i", 0.4086, 0.8717, 0.1213], ["O", "2i", 0.4363, 0.1953, 0.4569], ["Br", "2i", 0.0639, 0.0106, 0.6793], ["Br", "2i", 0.143, 0.5456, 0.598]], "relaxed_in": "r²SCAN+rVV10", "starting_structure": "a measured one from the Crystallography Open Database"}, "ground_state": {"method": "r²SCAN+rVV10", "program": "dft", "energy_above_hull_meV_per_atom": 200, "magnetic_order": "none"}, "notes_on_the_results": {"notes": ["By Löwdin's projections, Br1's p orbital along the axis of Vzz holds 1.16 electrons, and the two across it 1.91 each on average; Br2's p orbital along the axis of Vzz holds 1.16 electrons, and the two across it 1.92 each on average. These counts move charge from anions to cations, so they compare only between sites with like neighbours, and to about 0.03 electron. In our tests such counts followed large changes of a gradient, but not always those of about 10%.", "Where the asymmetry is near 1, Vzz's sign and axis say little.", "The remaining notes are on the crystal's structure and ground state.", "Its volume ends 7% smaller than in the measured structure from which it began. The calculation leaves out thermal and zero-point expansion."]}, "run_times": {"this_property": ["r²SCAN+rVV10 single point with electric field gradients (48 atoms, 96 k-points): 55 s on 16 vCPUs (Intel Xeon).", "r²SCAN+rVV10 single point (48 atoms, 96 k-points): 52 s on 16 vCPUs (Intel Xeon).", "Together these used 29 vCPU-minutes."]}}